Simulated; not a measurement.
{"formula": "Mg15In4Sn", "space_group": "P4/mmm", "property": "plasma frequency and Fermi velocity", "method": {"name": "r²SCAN", "program": "The DFT code and BoltzTraP2 26.3.1", "known_error": "In our tests on 28 metals, its plasma frequencies missed the measured ones by 13% in the median and were mostly too high, most of all in the magnets Fe and FeSn, at 1.7 and 2.6 times the measured."}, "notes": ["BoltzTraP2 interpolated the bands from 5952 irreducible k-points. The sums over the Fermi surface are at 300 K, without spin–orbit coupling. The plasma frequency is Drude's, unscreened. All electrons are taken to have one mean free path λ, which isn't calculated. Correlations that make electrons heavier are left out."], "structure": {"cell": {"a": 4.454, "c": 22.373}, "sites": [["Mg", "1a", 0, 0, 0], ["Mg", "2e", 0, 0.5, 0.5], ["Mg", "2g", 0, 0, 0.1997], ["Mg", "2g", 0, 0, 0.3998], ["Mg", "4i", 0, 0.5, 0.1004], ["Mg", "4i", 0, 0.5, 0.2996], ["In", "2h", 0.5, 0.5, 0.2003], ["In", "2h", 0.5, 0.5, 0.4], ["Sn", "1c", 0.5, 0.5, 0]], "relaxed_in": "r²SCAN", "starting_structure": "a calculated one from the Alexandria database"}, "values": {"plasma_frequency_eV": 6.75, "rms_fermi_velocity_1e5_m_per_s": 10.2, "resistivity_times_mean_free_path_1e-16_ohm_m2": 11.5, "lowest_plasma_frequency_eV": 6.22, "highest_plasma_frequency_eV": 7.0, "resistivity_times_mean_free_path_along_best_axis_1e-16_ohm_m2": 10.8, "resistivity_times_mean_free_path_along_worst_axis_1e-16_ohm_m2": 13.2}, "ground_state": {"method": "r²SCAN", "program": "dft", "energy_above_hull_meV_per_atom": 12, "magnetic_order": "none"}, "notes_on_the_results": {"notes": ["The plasma frequency is 7.00 eV in the ab plane and 6.22 along c, with a root mean square of 6.75. On their own k-mesh, these sums have 0.37 states per eV and atom at the Fermi level.", "The resistivity times λ is 10.8 × 10⁻¹⁶ Ω m² in the ab plane and 13.2 along c, with a harmonic mean of 11.5."]}, "run_times": {"this_property": ["r²SCAN single point with band energies, 18 runs (20 atoms, 98 k-points): from 10 s (bands at 40 k-points) to 1.9 min (bands at 1,190 k-points) on 16 vCPUs, summing to 17 min.", "BoltzTraP2, band interpolation and Boltzmann transport, 6 runs (20 atoms): from 9 s (15 bands, 40 irreducible k-points) to 64 s (16 bands, 2,189 irreducible k-points) on 4 vCPUs (AMD EPYC), summing to 2.1 min.", "BoltzTraP2, band interpolation and Boltzmann transport (20 atoms, 16 bands, 5,952 irreducible k-points): 3.0 min on 32 vCPUs (Intel Xeon).", "Together these used 6.2 vCPU-hours."]}}